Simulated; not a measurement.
{"formula": "SrCaGe2N4", "space_group": "I-4", "property": "effective masses", "method": {"name": "r²SCAN without spin–orbit coupling or phonons, as the bare bands' conductivity masses, averaged over each edge's carriers at 300 K", "program": "The DFT code and BoltzTraP2 26.3.1", "known_error": "In our tests against HSE06 with spin–orbit coupling, r²SCAN's mean masses were 8% off for the electrons of 12 semiconductors and 13% off for the holes of nine, which were mostly too light."}, "notes": ["A carrier's mass is the harmonic mean over directions.", "The distance to the next band is the least at one k-point, among the states within 0.1 eV of the edge.", "The remaining notes are on the crystal's structure and ground state.", "The gap in r²SCAN is typically 20 to 30% too narrow, by our tests."], "values": {"electron_mass_mₑ": 0.33, "electron_masses_by_direction_mₑ": {"in the ab plane": 0.34, "along c": 0.3}, "electron_density_of_states_mass_mₑ": 0.32, "effective_density_of_conduction_states_at_300_K_per_cm3": 4.5e+18, "conduction_bottom_at": "Γ", "distance_to_the_next_conduction_band_eV": 0.97, "hole_mass_mₑ": 1.2, "hole_masses_by_direction_mₑ": {"in the ab plane": 2.6, "along c": 0.57}, "hole_density_of_states_mass_mₑ": 1.5, "effective_density_of_valence_states_at_300_K_per_cm3": 4.8e+19, "valence_top_at": "Γ", "distance_to_the_next_valence_band_eV": 0.35}, "structure": {"cell": {"a": 5.532, "c": 7.189}, "sites": [["Sr", "2a", 0, 0, 0], ["Ca", "2c", 0, 0.5, 0.25], ["Ge", "2b", 0, 0, 0.5], ["Ge", "2d", 0, 0.5, 0.75], ["N", "8g", 0.1602, 0.2419, 0.6326]], "relaxed_in": "r²SCAN", "starting_structure": "a calculated one from the Open Quantum Materials Database"}, "ground_state": {"method": "r²SCAN", "program": "dft", "energy_above_hull_meV_per_atom": 27, "magnetic_order": "none"}, "run_times": {"this_property": ["r²SCAN single point with band energies, 4 runs (8 atoms, 96 k-points): from 13 s (bands at 59 k-points) to 21 s (bands at 223 k-points) on 4 vCPUs (AMD EPYC), summing to 68 s.", "r²SCAN single point with band energies, 2 runs (8 atoms, 96 k-points, bands at 320 k-points): 6 to 9 s each on 16 vCPUs (AMD EPYC).", "BoltzTraP2, band interpolation and Boltzmann transport (8 atoms, 4 bands, 520 irreducible k-points): 37 s on 4 vCPUs (AMD EPYC).", "Together these used 11 vCPU-minutes."]}}